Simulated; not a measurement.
{"formula": "Al2Se3", "space_group": "Cc", "property": "point defect", "of": {"defect": "F on Se's site", "site": ["Se", "4a", 0.2021, 0.0889, 0.6288]}, "method": {"name": "DD-RSH-CAM supercell at one k-point, with the atoms held where r²SCAN left them after a search in PBEsol, and corrected for its size", "program": "VASP 6.6.1, with our DFT code for the band gap and the permittivities, and pydefect 0.10.1 for the correction", "known_error": "Seventeen donors' levels were 0.19 eV from measured ones on average, but the six deeper than 0.1 eV were 0.4 off and the worst 1.7."}, "notes": ["Only the nearest neighbours are listed, so longer bonds may be left out.", "The remaining notes are on the crystal's structure and ground state.", "The gap in r²SCAN is typically 20 to 30% too narrow, by our tests."], "values": {"host_band_gap_eV": 3.49, "stable_charges": [1, -1], "transition_levels": [{"charges": "+1/-1", "above_valence_band_eV": 2.27, "below_conduction_band_eV": 1.23}]}, "structure": {"cell": {"a": 11.824, "b": 6.78, "c": 7.392, "beta": 121.09}, "sites": [["Al", "4a", 0, 0.0657, 0], ["Al", "4a", 0.1589, 0.4035, 0.4879], ["Se", "4a", 0.0292, 0.4139, 0.1035], ["Se", "4a", 0.2021, 0.0889, 0.6288], ["Se", "4a", 0.3628, 0.4112, 0.1152]], "relaxed_in": "r²SCAN", "starting_structure": "a measured one from the Crystallography Open Database"}, "ground_state": {"method": "r²SCAN", "program": "our DFT code", "energy_above_hull_meV_per_atom": 0, "magnetic_order": "none"}, "notes_on_the_results": {"notes": ["Charges from +1 to −3 were calculated, in a supercell of 50 atoms whose images lie 10.2 Å apart. There, at one mean-value k-point, away from Γ, VASP relaxed 19 defect structures with PBEsol, and then, with r²SCAN, the best at each charge that the defect held. A relaxation stops, often at its first step in the second functional, once it is predicted to gain under 4 meV more in the first or 8 meV in the second, and that gain is counted. One that runs out of steps may have up to 50 meV left. The size correction (after Kumagai and Oba) uses a static permittivity of 7.2 to 10.3 by axis. Of three sites it is on the one that is lowest at a charge of +1, by 0.06 and 1.06 eV in PBEsol. Its other charges were started only there, and on another site its levels may differ.", "VASP then ran DD-RSH-CAM on six of the defect's structures and on the perfect cell, with the atoms held. Those are the states that were stable in r²SCAN or might become so, and the hybrid hasn't tested any other charge. The valence-band top is the perfect cell's highest level, moved by r²SCAN's step from its k-point to the true top, and the gap of 3.5 eV is DD-RSH-CAM's by our DFT code. DD-RSH-CAM's share of exact exchange falls from 100% at short range to 19% at long range, which is the inverse of the crystal's electronic permittivity, and is half way between at 0.4 Å.", "As the Fermi level rises through the gap, the defect's charge goes from +1 to −1. (+1/−1) lies 2.27 eV above the valence-band top and 1.23 eV below the conduction-band bottom. It takes more than one electron at once (negative U), and there the charge 0 lies 0.32 eV higher.", "Counting from the valence-band top, the study from r²SCAN's energies, in HSE06's gap of 2.9 eV, has (+1/0) at 1.81 eV; (0/−1) at 1.93 eV. That puts (+1/0) 1.08 eV and (0/−1) 0.96 eV below HSE06's conduction-band bottom. That study's energy at a charge of 0 isn't plain r²SCAN's, whose self-interaction tends to spread a carrier. The trapped electron's energy is taken from its orbital, as calculated in the same structure without that carrier.", "At a charge of +1, it has 2 Al at 1.84 Å, where Se had 2 Al at 2.31 Å, and lies 1.0 Å off the site. At a charge of −1, it has 1 Al at 1.69 Å, where Se had 2 Al at 2.31 Å (of which 1 Al is now 3.19 Å away), and lies 1.2 Å off the site, and one Al atom has moved 0.7 Å towards the defect's site.", "With self-interaction taken out, the study in r²SCAN traps an electron 1.08 eV from the conduction-band bottom, at a charge of 0. Methods can differ by half an eV or more on such a carrier, even on one structure."]}, "run_times": {"this_property": ["Our DFT code, r²SCAN DFPT permittivity and Born charges with their ground state (10 atoms, 60 k-points, further k-points of its own for the field's response): 26 s on 16 vCPUs (AMD EPYC).", "Our DFT code, RPA@r²SCAN dielectric matrix at one q-point with its ground state (10 atoms, 4 k-points, 1,058 empty bands, 150 eV screening cutoff): 30 s on 16 vCPUs (AMD EPYC).", "Our DFT code, DD-RSH-CAM single point (10 atoms, 36 k-points): 71 s on 16 vCPUs (AMD EPYC).", "Our DFT code, DD-RSH-CAM's screened stand-in single point with band energies (10 atoms, 36 k-points, bands at 5 k-points): 2.0 min on 16 vCPUs (AMD EPYC).", "Our DFT code, r²SCAN single point (10 atoms, 36 k-points): 8 s on 4 vCPUs (AMD EPYC).", "Our DFT code, HSE06 single point with band energies (10 atoms, 36 k-points, bands at 5 k-points): 94 s on 16 vCPUs (AMD EPYC).", "Our DFT code, r²SCAN single point with band energies (10 atoms, 75 k-points, bands at 4 k-points): 13 s on 4 vCPUs (AMD EPYC).", "Our DFT code, r²SCAN DFPT Γ-point phonons, permittivity and Born charges with their ground state (10 atoms, 60 k-points, further k-points of its own for the field's response): 46 s on 16 vCPUs (AMD EPYC).", "pydefect, finite-size charge corrections, 28 runs: 2 to 3 s each on 4 vCPUs (AMD EPYC), summing to 64 s.", "Its runs, timed or not, include those on the perfect crystal, and the semilocal search for the defect's structures."]}}